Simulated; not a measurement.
{"formula": "MgTiPdZn", "space_group": "F-43m", "property": "optical response and colour of a metal", "method": {"name": "r²SCAN", "program": "dft", "known_error": "In our tests on 21 metals, its reflectance near 633 nm missed the measured one by 4 percentage points in the median, but by 19 to 28 in copper, TiN and AuAl₂, and in an earlier test by 38 in VN."}, "notes": ["The spectrum is that of independent particles, without local fields or spin–orbit coupling. The free electrons' damping isn't calculated, but taken as 0.1 eV. The transitions between bands are smeared by 0.1 eV, and their lifetimes, which would smooth peaks and dips, are left out.", "A reflectance is a flat surface's at normal incidence, and the colour is that of its mirror reflection in daylight. They and ε are means over polarisations. The film is free-standing and has that mean ε, and the sunlight is AM1.5G. The sphere is far smaller than the wavelength, and a value for a range is a mean over photon energy. The dip is the lowest clear local minimum from 390 to 750 nm, and its place is only rough.", "The lowest plasmon is taken as the first energy at which ε₁ rises through zero with an ε₂ under 2, or under 5 if that zero is sharp. The strongest peak of energy loss can lie far higher. Over 8 eV ε₁ often grazes zero, so the plasmon can be many eV wide, and another zero could have counted. Its energy hasn't been tested against measurement."], "values": {"unscreened_plasma_energy_of_free_electrons_eV": 3.49, "lowest_plasmon_eV": 13.17, "interband_onset_eV": null, "reflectance_percent": {"450 nm": 44, "550 nm": 47, "633 nm": 51, "650 nm": 52}, "permittivity_at_633_nm": {"ε1": -2.0, "ε2": 14}, "dip_in_reflectance": {"wavelength_nm": 420, "reflectance_percent": 35}, "interband_ε2": {"0.5 eV": 34, "0.75 eV": 72, "1 eV": 51, "1.25 eV": 28, "1.5 eV": 22, "2 eV": 14, "3 eV": 9.3, "5 eV": 13}, "plasmonic_quality_−ε1/ε2_at_633_nm": 0.14, "colour_CIELAB": {"L*": 74, "a*": 2, "b*": 5, "C*": 5}, "sunlight_absorbed_by_an_opaque_piece_percent": 43, "daylight_through_a_10_nm_film_percent": 33, "absorption_of_a_small_sphere_in_water_um2_per_um3": {"400 to 700 nm": 19, "700 to 1350 nm": 5.5}, "mean_interband_ε2_from_800_to_2500_nm": 45}, "structure": {"cell": {"a": 6.304}, "sites": [["Mg", "4a", 0, 0, 0], ["Ti", "4b", 0.5, 0.5, 0.5], ["Pd", "4c", 0.25, 0.25, 0.25], ["Zn", "4d", 0.75, 0.75, 0.75]], "relaxed_in": "r²SCAN", "starting_structure": "a calculated one from the Open Quantum Materials Database"}, "ground_state": {"method": "r²SCAN", "program": "dft", "energy_above_hull_meV_per_atom": 84, "magnetic_order": "none"}, "notes_on_the_results": {"notes": ["The mean ε₁ first rises through zero at 0.39 eV, but with an ε₂ of 31 that is too damped to count as a plasmon. The lowest zero that is sharp, or has little loss, is the plasmon at 13.17 eV.", "Up to 8 eV, the mean ε₂ of the transitions between bands has local peaks of 72 at 0.8 eV, 13 at 3.4 eV and 13 at 5.1 eV. It is already over 1 at 0.3 eV, the lowest energy that is looked at, so no onset is given. A clear window, in which it stays under 1 just above the plasmon, is looked for only where the plasmon lies under 5 eV.", "Between 0.5 and 5 eV, a small sphere of it in water absorbs with its most prominent peak at 3.92 eV, where its cross-section for each volume is 39 μm² per μm³ and ε is 0.73 + 8.8i. The sphere's plasmon needs ε₁ near −3.5 and a small ε₂."]}, "run_times": {"this_property": ["r²SCAN single point with independent-particle optics (4 atoms, 1,024 k-points, 57 bands, k·p interpolation between the k-points): 21 s on 4 vCPUs (AMD EPYC)."]}}